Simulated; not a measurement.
{"defect": "Si in place of Hf", "place": "1.2 Å into the amorphous HfO₂ from interface 1, amorphous InGaZn₄O₇ under amorphous HfO₂", "stack": "amorphous HfO₂ on amorphous InGaZn₄O₇", "series": ["an impurity on one Hf site of amorphous HfO₂ (at atom Hf175) in a stack of amorphous HfO₂ on amorphous InGaZn₄O₇, by its element", "Si on the Hf site of amorphous HfO₂ in a stack of amorphous HfO₂ on amorphous InGaZn₄O₇, by its depth at interface 1, amorphous InGaZn₄O₇ under amorphous HfO₂"], "model": "The clean cell has 263 atoms and is 11.0 × 11.0 Å in the plane. It repeats 14 Å of amorphous InGaZn₄O₇ and 12 Å of amorphous HfO₂, with no vacuum. The periodic stack has 14 Å of amorphous InGaZn₄O₇ and 12 Å of amorphous HfO₂, with two abrupt interfaces and no hydrogen. Both glasses were melted and quenched together, with walls to keep their cations from mixing, on the learned potential NEP89, and then annealed on the learned potential PET-MAD, while a restraint kept the layers from polarising along the normal. This one was chosen from 10 that r²SCAN relaxed, by their energies, gaps, built-in fields and odd coordinations. r²SCAN aged it by keeping whichever of 560 local disturbances lowered it, and relaxed its atoms and its period at a fixed area. It is one model of many possible local structures.", "method": "Plane-wave PAW DFT in our DFT code, with waves that fade out about a cutoff of 510 eV and end at 561, the one k-point (¼, ¼, ¼) and 0.01 eV of Gaussian smearing. The meta-GGA r²SCAN and the screened hybrid HSE06 each relaxed all the atoms, at a fixed lattice. The learned potential PET-MAD, which knows no charge, relaxed 50 starts near this site and proposed 15 forms. Rough neutral single points, and then the relaxed states' orbitals, suggested which charges could be stable with the Fermi level between about 0.0 and 4.1 eV on HSE06's scale below. No charge past ±4 was tried, nor past ±2 in a cell that differs from the clean one only by an O atom or an added H. r²SCAN relaxed the likeliest forms, and some that were built by rule, with the charge +2, +1, 0 or −1. In each charge that it held, it also relaxed any new form among the lowest two that another learned potential found from those forms and 32 or more distortions. That search had two rounds, whose starts and forms are counted together, repeats included. The second had more and other distortions, and handed up to twice as many forms to r²SCAN. HSE06 relaxed the lowest of them and further starts, with the charge 0 or −1. Each charge's lowest state was then solved again, in every functional, with a free spin and a search for lower electronic states. A charge counts only if it stays at the defect. Its periodic images are removed by this study's own solution of Komsa and Pasquarello's model, with a Gaussian charge and a fitted dipole between layers of calculated permittivity, lined up at the far atoms. As a check, HSE06 relaxed each state again in a cell of twice the area, without that search. A layer's band edges are calculated apart, in the same functional on a k-mesh, and lined up by the potential at its inner atoms. They are the bulk material's, and lack a thin layer's confinement, though a monolayer's are those of the lone sheet. A crystal's have r²SCAN's shift from spin–orbit coupling, which nothing else has, and a glass's lie in the tails of its bands. No energy has vibrations or temperature.", "known_errors": "Against 10 measured levels of dangling bonds at Si and SiC under SiO₂, HSE06 was 0.58 eV off on average (28% of the gap). That failed our check, as it did no better between like cases than predicting no change. On Si its +1/0 levels were on average 0.31 eV too low (28%), and its 0/−1 levels 0.13 eV too high (12%). On SiC those of a C adatom over a second-layer C, which may not be the measured centre, were 2.01 eV too high (62%). Against 46 measured levels of main-group defects in bulk crystals, placed in the middle of such stacks' channels, HSE06 gave a value for 43, and was 0.13 eV off on average (7% of the gap). That missed our marks, but beat predicting no change between like cases. Against 24 measured levels of transition metals placed likewise, HSE06 was 0.18 eV off on average (13% of the gap). That passed our check. Against 9 measured levels in insulators, which are less surely assigned, HSE06 gave a value for 7, and was 0.54 eV off on average (8% of the insulator's calculated gap), mostly too low. That missed our marks, but beat predicting no change between like cases. Against 36 measured valence offsets at insulators, HSE06 was 0.73 eV off on average (36% of their size), mostly too low. That missed our marks, but beat predicting no change between like cases. HSE06's isotropic hyperfine couplings were a median of 22% from 9 measured ones. That missed our marks, but beat predicting no change between like cases. A 4×4 k-mesh moved r²SCAN's formation energies of seven defects by up to 0.03 eV (about 1%) in a stack on Si that is 12 Å wide, and a Si vacancy's by 0.18 eV (about 5%) in one of 11 Å. The search for forms had one round unless the method says two, and it can miss a lower one, above all in a glass. After one round, a harder search put some charge over 0.1 eV lower in r²SCAN in 18 of 70 random defects, by 0.55 eV on average (19% of those formation energies) and up to 1.3. After two, a third round did so in 8 of 50 others, by 0.47 eV on average (23% of those formation energies) and up to 1.0. A state with fewer than two unpaired electrons had our DFT code's light search for lower electronic states, and its standard one lowered none of 180 such states. In 139 defects, VASP's r²SCAN levels on the same structures differed by 0.02 eV on average (0.8% of the first layer's HSE06 gap).", "notes": ["In HSE06 these atoms have left their sites in the clean stack, by up to 1.7 Å: in charge 0, O210. The energies and levels of such a charge include that rearrangement.", "In charge 0 the atoms ended in different forms in HSE06 and r²SCAN, so part of their difference is one of structure.", "None of the other charges that were tried gave HSE06 a deep level in that range. This cell can't show a shallow level.", "The defect may have further levels in its own layer's wider gap, since a charge whose orbital lies in the bands of amorphous InGaZn₄O₇ can't be kept on it here.", "In HSE06 the valence band of amorphous HfO₂ reaches into the gap of amorphous InGaZn₄O₇, to 0.26 eV, so a level or a Fermi level under that lies in that band.", "In the cell of twice the area, the stack rearranged far from the defect in charge 0, so that gives no check."], "conventions": "Edges, levels and orbitals count from each functional's own valence edge of amorphous InGaZn₄O₇, where that layer comes nearest to the defect. A formation energy has the Fermi level there, and exchanges atoms with Si and hcp Hf. A solid element has its r²SCAN structure, a dense k-mesh, and no spin unless it's Cr, Mn, Fe, Co or Ni. A hybrid's energy for a metal is a doubtful zero, as the program often warned there of an unstable state, and its search lowered Co and Ni by 0.1 to 0.3 eV an atom. Atoms keep their numbers in the clean stack. The near atoms' places count from the defect's centre, with z across the layers. Each is at its periodic image nearest that, so a bond may cross the cell's edge. An IAO charge is an atom's charge in our DFT code's intrinsic atomic orbitals.", "the_site_in_the_clean_stack_in_HSE06": {"atoms": [{"atom": "Hf175", "bonds_angstrom": ["O 1.939", "O 1.977", "O 2.015", "O 2.046", "O 2.187"], "iao_charge": 1.47}]}, "band_edges_eV": {"HSE06": {"amorphous InGaZn₄O₇": {"valence": 0.0, "conduction": 2.47}, "amorphous HfO₂": {"valence": 0.26, "conduction": 5.82}}, "HISS": {"amorphous InGaZn₄O₇": {"valence": 0.0, "conduction": 3.4}, "amorphous HfO₂": {"valence": 0.3, "conduction": 6.66}}, "TASK": {"amorphous InGaZn₄O₇": {"valence": 0.0, "conduction": 2.25}, "amorphous HfO₂": {"valence": 0.08, "conduction": 5.4}}, "r²SCAN": {"amorphous InGaZn₄O₇": {"valence": 0.0, "conduction": 1.32}, "amorphous HfO₂": {"valence": 0.12, "conduction": 4.57}}}, "lowest held charges as the Fermi level rises through the gap of amorphous InGaZn₄O₇": {"HSE06": ["0"], "HISS": ["0"], "TASK": ["0"], "r²SCAN": ["0"]}, "charge_states": [{"charge": "0", "formation_energy_eV": {"HSE06": 1.7, "HISS": 1.74, "r²SCAN": 1.88}, "in_HSE06": {"net_spin_moment_mu_B": 0, "atoms": [{"atom": "Si264", "bonds_angstrom": {"O210": 1.629, "O243": 1.639, "O195": 1.644, "O236": 1.655}, "bond_angles_degrees": [98.4, 101.0, 106.8, 111.0, 116.0, 123.5], "iao_charge": 1.69}, {"atom": "Zn29", "bonds_angstrom": {"O191": 1.94, "O68": 1.983, "O116": 1.993, "O122": 2.122}, "bond_angles_degrees": [82.3, 98.2, 107.8, 113.5, 118.8, 129.6], "iao_charge": 1.49, "iao_charge_in_the_clean_stack": 1.49}, {"atom": "O243", "bonds_angstrom": {"Si264": 1.639, "Zn36": 2.085, "Hf174": 2.285}, "bond_angles_degrees": [87.2, 126.1, 144.2], "iao_charge": -1.02, "iao_charge_in_the_clean_stack": -0.95}, {"atom": "Zn37", "bonds_angstrom": {"O220": 1.923, "O117": 1.992, "O127": 2.01, "O137": 2.094}, "bond_angles_degrees": [91.2, 98.5, 101.4, 103.1, 119.6, 134.1], "iao_charge": 1.49, "iao_charge_in_the_clean_stack": 1.5}, {"atom": "O210", "bonds_angstrom": {"Si264": 1.629, "Hf168": 2.3, "Hf158": 2.306}, "bond_angles_degrees": [88.2, 99.1, 137.4], "iao_charge": -0.9, "iao_charge_in_the_clean_stack": -0.84}, {"atom": "Hf150", "bonds_angstrom": {"O80": 1.999, "O239": 2.056, "O191": 2.057, "O195": 2.074, "O234": 2.224, "O245": 2.241}, "iao_charge": 1.54, "iao_charge_in_the_clean_stack": 1.57}, {"atom": "O196", "bonds_angstrom": {"Hf159": 2.083, "Hf163": 2.091, "Hf158": 2.149}, "bond_angles_degrees": [108.1, 123.8, 126.7], "iao_charge": -0.78, "iao_charge_in_the_clean_stack": -0.8}, {"atom": "Hf168", "bonds_angstrom": {"O238": 2.027, "O77": 2.037, "O131": 2.142, "O254": 2.149, "O250": 2.185, "O139": 2.296, "O210": 2.3}, "iao_charge": 1.58, "iao_charge_in_the_clean_stack": 1.53}], "new_bonds_angstrom": {"Hf158–O210": 2.31, "Hf168–O210": 2.3, "O195–Si264": 1.64, "O210–Si264": 1.63, "O236–Si264": 1.66, "O243–Si264": 1.64}, "broken_bonds_angstrom": {"Zn29–O243": 2.68, "Zn37–O210": 3.73, "Hf150–O196": 2.96, "Hf168–O218": 3.36, "Hf182–O210": 3.26}, "largest_move_of_a_host_atom_angstrom": {"within 5 Å": 1.66, "beyond": 0.31}, "included_correction_for_periodic_images_eV": 0.0, "near_atoms_angstrom": {"Si264": [0.0, 0.0, 0.0], "O210": [-0.94, -1.16, 0.66], "O243": [1.32, -0.32, -0.92], "O195": [0.71, 0.55, 1.38], "O236": [-1.02, 1.06, -0.76], "Hf158": [-0.29, -0.94, 2.86], "O191": [1.91, 2.52, -0.27], "O139": [-1.97, 0.2, 2.64], "Zn24": [-0.65, 2.05, -2.53], "Zn36": [1.32, -0.72, -2.97], "Hf150": [2.46, 1.66, 1.51], "O213": [0.79, -2.52, 2.26], "Hf145": [-2.9, 1.94, -0.2], "Zn29": [2.28, 1.9, -2.07], "O220": [-0.16, -1.95, -3.1], "Hf168": [-3.11, -1.36, 1.4], "Hf174": [3.46, -1.11, -0.88], "O131": [-3.07, -2.04, -0.63], "O68": [1.03, 1.21, -3.45], "O238": [-3.84, 0.34, 0.56], "O196": [1.07, 0.41, 3.82], "O245": [4.0, 0.51, 0.35], "Zn37": [-0.26, -3.58, -2.09], "O77": [-2.03, -2.39, 2.79], "O117": [0.81, -4.37, -0.61], "O116": [3.77, 0.6, -2.36], "O80": [1.89, 2.98, 2.9], "O239": [3.76, 0.84, 2.88], "Hf159": [0.61, 2.29, 4.61], "O127": [-2.05, -4.45, -1.79], "O234": [3.99, 3.25, 1.31], "Hf163": [2.97, -0.13, 4.51], "O254": [-4.47, -3.0, 1.12], "O250": [-4.79, -0.7, 2.62], "O122": [2.5, 3.47, -3.48], "O137": [0.35, -4.7, -3.76]}}, "higher_forms_without_the_electronic_search": {"r²SCAN": [{"eV_higher": 1.41, "net_spin_moment_mu_B": 0, "new_bonds_angstrom": {"Zn24–O230": 2.29, "Zn29–O122": 1.99, "Zn37–O131": 2.09, "O82–Hf152": 2.43, "O94–Hf153": 2.52, "O133–Hf144": 2.46, "Hf158–O210": 2.26, "Hf171–O202": 2.37, "O191–Si264": 1.66, "O195–Si264": 1.61, "O236–Si264": 1.62, "O243–Si264": 1.63}, "broken_bonds_angstrom": {"Zn29–O191": 2.95, "Zn32–O241": 2.82, "Zn37–O117": 3.03, "Zn37–O137": 3.91, "O70–Hf153": 2.9, "O119–Hf171": 3.29, "Hf144–O200": 2.94}}]}}], "to_add_to_HSE06's_formation_energies_eV": {"with Hf from amorphous HfO₂ that is in equilibrium with the element O": -10.39}, "charges_tried_and_not_held": {"HSE06": {"−1": "an electron lay in the stack's own empty states, wholly or in part"}, "r²SCAN": {"+2": "a hole lay in the stack's own filled states, wholly or in part", "−1": "an electron lay in the stack's own empty states, wholly or in part"}}, "agreement_of_the_functionals": {"formation_energies_of_one_sign": "1 of 1"}, "run_times": ["r²SCAN relaxation in our DFT code, 14 runs (263 atoms): 108 to 2,063 s each on 16 vCPUs (AMD EPYC, Intel Xeon).", "search of the defect's forms with the learned potential PET-MAD, 2 runs (263 atoms): 279 to 340 s each on 16 vCPUs (AMD EPYC).", "r²SCAN single point with a search for lower states in our DFT code, 2 runs (263 atoms): 173 to 426 s each on 32 vCPUs (AMD EPYC, AMD EPYC 9755).", "r²SCAN rough single points on the proposed forms in our DFT code, 4 runs (263 atoms): 169 to 651 s each on 16 vCPUs (AMD EPYC, Intel Xeon).", "relaxations with a learned potential, and not DFT, 2 runs (263 atoms): 10 to 12 s each on one shared H100.", "HSE06 relaxation in our DFT code, 2 runs (263 to 526 atoms): 42 to 44 s each on one H200.", "HSE06 single point with a search for lower states in our DFT code, 2 runs (263 atoms): 1,211 to 2,584 s each on 32 vCPUs (AMD EPYC, Intel Xeon).", "HSE06 relaxation in our DFT code, 3 runs (263 atoms): 566 to 1,053 s each on 32 vCPUs (AMD EPYC, Intel Xeon).", "HISS single point with a search for lower states in our DFT code (263 atoms): 90 s on one H100.", "HISS single point with a search for lower states in our DFT code (263 atoms): 1,617 s on 32 vCPUs (AMD EPYC).", "TASK single point with a search for lower states in our DFT code (263 atoms): 20 s on one H100.", "TASK single point with a search for lower states in our DFT code (263 atoms): 174 s on 32 vCPUs (AMD EPYC).", "r²SCAN relaxation in our DFT code (263 atoms): 18 s on one H100.", "HSE06 relaxation in our DFT code (526 atoms): 90 s on one H100."]}